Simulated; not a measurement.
{"formula": "Na2Pt(OH)6", "space_group": "P-3", "property": "band gap under pressure", "method": {"name": "r²SCAN+rVV10, from cells of slightly less and more volume with the shape and atoms relaxed, at 0 K", "program": "dft", "known_error": "In our tests of r²SCAN on nine mostly stiff crystals without moments, the gap's dE/d ln V was on average 1.0 eV from the measured one and its dE/dP 7 meV per GPa, though a soft crystal's error per GPa can be many times that."}, "notes": ["Its molecules, chains or layers are only weakly bound to one another, so the modulus, and any slope per GPa, is rough.", "The slopes leave out spin–orbit coupling, which can change them.", "The remaining notes are on the crystal's structure and ground state.", "In our tests on compounds of Rh, Ir, Pd, Pt or Au with oxygen or a halogen, the gap in r²SCAN+rVV10 was typically 30 to 50% narrower than HSE06's, which may itself be too wide."], "caution": "Some of these results are doubtful; see the notes after them.", "structure": {"cell": {"a": 5.758, "c": 4.545}, "sites": [["Na", "2d", "1/3", "2/3", -0.056], ["Pt", "1a", 0, 0, 0], ["O", "6g", 0.0216, 0.3025, 0.247], ["H", "6g", 0.1479, 0.3325, 0.4057]], "relaxed_in": "r²SCAN+rVV10", "starting_structure": "a measured one, of the deuterated compound, from the Crystallography Open Database"}, "values": {"gap_slope_with_pressure_meV_per_GPa": -19.3, "gap_slope_with_log_volume_eV": 0.74, "least_direct_gap_slope_with_log_volume_eV": 0.65, "hydrostatic_bulk_modulus_GPa": 38.2}, "ground_state": {"method": "r²SCAN+rVV10", "program": "dft", "energy_above_hull_meV_per_atom": 0, "band_gap_eV": 3.03, "band_gap_with_spin_orbit_eV": 3.01, "magnetic_order": "none"}, "notes_on_the_results": {"notes": ["With 2% less and more volume (steps of 0.02 in ln V), and the shape and atoms relaxed, the pressure changes by +0.81 and −0.71 GPa, which is a bulk modulus of 38.2 GPa. Each 1% of volume changes a by 0.29% and c by 0.43%.", "The r²SCAN+rVV10 gap changes by −14 meV when squeezed and by +15 meV when stretched, so dE/d ln V is 0.74 eV and dE/dP is −19.3 meV per GPa.", "The least direct gap changes by −13 meV when squeezed and by +13 meV when stretched, so its dE/d ln V is 0.65 eV and its dE/dP is −16.9 meV per GPa.", "A slope of under 1 eV in the volume is within the method's error, so even its sign is unsure.", "The remaining notes are on the crystal's structure and ground state.", "Its volume ends 7% smaller than in the measured structure from which it began. The calculation leaves out thermal and zero-point expansion."]}, "run_times": {"this_property": ["r²SCAN+rVV10 relaxation in a fixed cell, 5 runs (15 atoms, 324 k-points): from 7 s (1 step) to 12 s (6 steps) on 16 vCPUs (AMD EPYC), summing to 45 s.", "r²SCAN+rVV10 single point with band energies, 3 runs (15 atoms, 80 k-points, bands at 62 k-points): 5 to 8 s each on 16 vCPUs (AMD EPYC), summing to 20 s.", "Together these used 17 vCPU-minutes."]}}